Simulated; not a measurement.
{"formula": "Sc2TeSe2", "space_group": "Immm", "property": "point defect", "of": {"defect": "Mg on Sc's site"}, "method": {"name": "DD-RSH-CAM supercell at one k-point, with the atoms held where r²SCAN+rVV10 left them after a search in PBEsol, and corrected for its size", "program": "VASP 6.6.1, with our DFT code for the band gap and the permittivities, and pydefect 0.10.1 for the correction", "known_error": "Four deep acceptors' levels were 0.4 to 1.2 eV deeper than measured."}, "notes": ["Charges from +1 to −1 were calculated, in a supercell of 50 atoms whose images lie 11.4 Å apart. There, at one mean-value k-point, away from Γ, VASP relaxed eight defect structures with PBEsol, and then, with r²SCAN+rVV10, the best at each charge that the defect held. A relaxation stops, often at its first step in the second functional, once it is predicted to gain under 4 meV more in the first or 8 meV in the second, and that gain is counted. One that runs out of steps may have up to 50 meV left. The size correction (after Kumagai and Oba) uses a static permittivity of 17 to 25 by axis.", "Only the nearest neighbours are listed, so longer bonds may be left out.", "A shallow level's depth isn't the hybrid's own, since the model takes its mass and permittivity from the study in r²SCAN.", "The remaining notes are on the crystal's structure and ground state.", "Without spin–orbit coupling, a narrow gap in r²SCAN+rVV10 of a compound of Sb, Te, Hg or Tl can be too wide as well as too narrow.", "With spin–orbit coupling a gap in r²SCAN+rVV10 is usually too narrow, so it needn't be nearer the real one than the gap without."], "caution": "Some of these results are doubtful; see the notes after them.", "structure": {"cell": {"a": 3.96, "b": 5.354, "c": 12.522}, "sites": [["Sc", "4i", 0, 0, 0.1687], ["Te", "2b", 0, 0.5, 0.5], ["Se", "4j", 0.5, 0, 0.3142]], "relaxed_in": "r²SCAN+rVV10", "starting_structure": "a calculated one, made by putting other elements into a structure from the Materials Project or the Crystallography Open Database and relaxing it with the learned potential PET-OMat"}, "values": {"host_band_gap_eV": 1.52, "stable_charges": [0, -1], "transition_levels": [{"charges": "0/-1", "above_valence_band_eV": 0.0, "below_conduction_band_eV": 1.52, "kind": "shallow acceptor"}]}, "ground_state": {"method": "r²SCAN+rVV10", "program": "our DFT code", "energy_above_hull_meV_per_atom": 33, "magnetic_order": "none"}, "notes_on_the_results": {"notes": ["VASP then ran DD-RSH-CAM on two of the defect's structures and on the perfect cell, with the atoms held. Those are the states that were stable in r²SCAN or might become so, and the hybrid hasn't tested any other charge. The valence-band top is the perfect cell's highest level, moved by r²SCAN's step from its k-point to the true top, and the gap of 1.5 eV is DD-RSH-CAM's by our DFT code. These values leave out spin–orbit coupling, which narrows the ground state's gap by 0.15 eV. DD-RSH-CAM's share of exact exchange falls from 100% at short range to 10% at long range, which is the inverse of the crystal's electronic permittivity, and is half way between at 0.4 Å.", "As the Fermi level rises through the gap, the defect's charge goes from 0 to −1. (0/−1) is shallow: no deeper state of its hole was found, and a hydrogen-like model with a calculated band mass of 0.27 free-electron masses binds it by under 0.01 eV. No positive state was found to be stable in the gap.", "Counting from the valence-band top, the study from r²SCAN+rVV10's energies, in HSE06's gap of 1.3 eV, has (0/−1) shallow, under 0.01 eV from the valence-band top by a hydrogen-like model.", "At a charge of −1, it has 4 Se at 2.68 Å and 2 Te at 2.94 Å, where Sc had 4 Se at 2.69 Å and 2 Te at 2.90 Å.", "In DD-RSH-CAM some of the charge is in a band at a charge of 0, so that state is left out.", "These further numbers aren't settled. A state at a charge of 0 isn't counted, since some of the charge is in a band. If it is counted, then by DD-RSH-CAM's own states, at 0 and −1, (0/−1) lies 0.14 eV inside the valence band. The energy of so spread a hole depends on the cell. At its one k-point, the perfect crystal's highest filled level lies 0.45 eV below the valence-band top, and the hole gains up to 0.17 eV by exchange with itself."]}, "run_times": {"this_property": ["Our DFT code, r²SCAN DFPT permittivity and Born charges with their ground state (5 atoms, 200 k-points, further k-points of its own for the field's response): 71 s on 4 vCPUs (Intel Xeon 6975P-C).", "Our DFT code, RPA@r²SCAN dielectric matrix at one q-point with its ground state (5 atoms, 9 k-points, 1,191 empty bands, 150 eV screening cutoff): 15 s on 16 vCPUs (AMD EPYC).", "Our DFT code, DD-RSH-CAM single point (5 atoms, 135 k-points): 46 s on 16 vCPUs (AMD EPYC).", "Our DFT code, DD-RSH-CAM's screened stand-in single point with band energies (5 atoms, 135 k-points, bands at 8 k-points): 1.8 min on 16 vCPUs (AMD EPYC).", "Our DFT code, r²SCAN single point, 2 runs (5 atoms): 7 s (72 k-points) and 12 s (320 k-points) on 4 vCPUs (AMD EPYC).", "Our DFT code, r²SCAN single point with band energies, 2 runs (5 atoms, 72 k-points): 8 s (bands at 28 k-points) and 10 s (bands at 78 k-points) on 4 vCPUs (AMD EPYC).", "Our DFT code, HSE06 single point with band energies (5 atoms, 135 k-points, bands at 6 k-points): 76 s on 16 vCPUs (AMD EPYC).", "Our DFT code, r²SCAN single point with band energies (5 atoms, 144 k-points, bands at 4 k-points): 7 s on 4 vCPUs (AMD EPYC).", "Our DFT code, r²SCAN DFPT Γ-point phonons, permittivity and Born charges with their ground state (5 atoms, 135 k-points, further k-points of its own for the field's response): 27 s on 16 vCPUs (AMD EPYC).", "pydefect, finite-size charge corrections, 11 runs: 2 to 4 s each on 4 vCPUs (AMD EPYC), summing to 33 s.", "Its runs, timed or not, include those on the perfect crystal, and the semilocal search for the defect's structures."]}}